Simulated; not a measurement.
{"material": "amorphous SiO₂/largely crystalline HfO₂ with an oxide layer of 75% P and 25% Nd", "family": "dipole layers between amorphous silica and largely crystalline hafnia", "design": {"dopant": "P", "codopant": "Nd", "share": 25}, "added_cations_1e14_per_cm2": {"Nd": 1.81, "P": 5.44}, "method": "Learned potentials made this structure. NEP89 quenched the two films, and PET-MAD relaxed them, and then, with every mass set to 25 u, melted the middle of the stack at 5000 K, held it at 3200 K for 4.5 ps, cooled it to 1400 K in 9 ps and then to 100 K, and relaxed it. r²SCAN in our DFT code at 500 eV (PAW, Γ point, dipole correction) then relaxed it for up to 12 steps, towards 0.12 eV/Å. Atoms tagged 0 stayed where the potentials put them, and those tagged 2 moved as one body. The undoped stacks' and crystalline oxides' values were calculated beforehand in our DFT code, with the same PAW files. A threshold shift is the vacuum step of a blank, which is the same stack with a layer of HfO₂, less this stack's. The learned potential is poor for open 4f shells, so it melted La in place of Nd, and only the DFT relaxation tells the two apart. There Nd is trivalent, with its 4f electrons held in the core, so their levels are left out of the gap. In trials with P alone, no chain of bonds joined the silica to the hafnia in 3 of 16 cells. The shift of such a cell is that of two separate faces with the oxide between them, and not of a bonded gate stack.", "check_against_measurements": "This method missed its check: for six elements, differences between mean shifts were 0.32 V off, where 0.25 was allowed and predicting no change gives 0.44. That supports a large change's direction, and not its size. The other quantities are unchecked. No measured shift was compared for Nd. No measured shift was compared for P.", "limits": "There is no silicon channel, gate metal or fixed charge, and the layer was put at the interface by hand. The potentials have no explicit long-range electrostatics. PET-MAD's energies favour large dipoles more than r²SCAN's do, so it probably exaggerates differences between layers. The slab's free faces can set its gap. The melt's height is fixed by an assumed volume for each oxide, which the added thickness mostly repeats.", "note": "This is one small glass. Its step scatters from glass to glass by 0.6 to 1.2 V, depending on the layer, so only the mean of many is a prediction. A state's shares are as our DFT code divides it among the atoms, and another division would give other shares.", "caution": "Some of these results are doubtful; see the notes after them.", "zero_of_the_shifts": "The blank only adds HfO₂ to HfO₂, which should shift nothing, yet its vacuum step lies 0.26 ± 0.05 V from that of the stack with no layer, for an unknown cause. So the zero of these shifts is unsure by about that much, and those from the blank were mostly more negative than the measured ones.", "threshold_shift_of_all_cells_V": {"mean": -0.706, "standard_error": 0.099, "cells": 126, "mean_from_the_stack_with_no_layer": -0.432}, "r2SCAN": {"vacuum_step_hafnia_less_silica_eV": -0.175, "slab_gap_eV": 4.191, "highest_filled_state_shares": {"O": 0.93, "Si": 0.0, "Hf": 0.07, "P": 0.0, "Nd": 0.0}, "lowest_empty_state_shares": {"O": 0.72, "Si": 0.26, "Hf": 0.0, "P": 0.0, "Nd": 0.02}, "threshold_shift_V": -0.996, "largest_force_left_eV_per_angstrom": 0.582, "dopants": {"Nd": {"effective_coordination_number": 5.62, "oxygen_bond_angstrom": 2.404, "share_of_its_oxygens_on_Si": 0.08, "share_of_its_oxygens_on_Hf": 0.17}, "P": {"effective_coordination_number": 3.87, "oxygen_bond_angstrom": 1.537, "share_of_its_oxygens_on_Si": 0.0, "share_of_its_oxygens_on_Hf": 0.55}}, "Si_O_Si_bridges": 48, "oxygens_on_one_Si": 0, "O_O_bonds": 0}, "structure_from_the_learned_potentials": {"cell_angstrom": [10.5, 10.5, 30.0], "elements": "O O O O O Si Si O O O O O O O Si O O Si O O O Si Si Si Si O O Si O O O Si O Si O O O O O O O Si O O O Si O Si O O Si Si O O Si O Si O O Si Si O O O Si O Si O O Si O Si Hf Hf Hf Hf Hf O O O O Hf O O Hf O Hf Hf Hf O O O O Hf O Hf O O O O O O O O O O O O O O O Hf Hf O Hf O Hf O O O Hf O Hf O O O O Hf O Hf O Hf Hf Hf O O O O O O O O O Hf O P O O O O O O Nd O Nd O P O O O P O O O P P O P O O", "tags": "11101111001111100001111010001011000001101101100001000001001011000110000121212121212221212211122211122221221121121221221211112211111121221221221111111111111111111111111111", "positions_angstrom": [[2.881, 8.59, 12.551], [2.344, 7.486, 10.234], [2.162, 4.563, 9.953], [6.349, 4.383, 5.682], [7.07, 8.946, 9.28], [3.1, 7.245, 11.648], [1.863, 4.505, 11.529], [4.695, 7.143, 11.39], [3.03, 7.819, 6.035], [0.044, 4.913, 8.413], [10.345, 0.298, 9.878], [7.999, 3.416, 11.96], [8.584, 9.91, 11.565], [6.144, 5.076, 11.45], [2.407, 10.034, 11.949], [4.617, 9.996, 6.203], [5.6, 1.878, 5.689], [1.66, 4.864, 8.469], [2.139, 3.711, 7.437], [2.396, 5.88, 12.217], [7.37, 7.505, 11.4], [6.491, 3.507, 11.388], [2.457, 8.808, 9.307], [7.954, 4.515, 5.947], [6.117, 6.568, 10.87], [3.749, 8.804, 8.384], [10.024, 2.492, 7.368], [2.183, 3.877, 5.816], [6.473, 2.919, 9.87], [4.959, 3.397, 7.762], [0.806, 10.147, 12.272], [9.484, 3.181, 11.387], [3.728, 3.622, 5.386], [8.817, 10.15, 6.083], [9.662, 0.844, 5.351], [1.021, 2.878, 5.221], [1.15, 9.013, 8.381], [5.33, 2.685, 12.203], [6.274, 6.506, 9.247], [2.187, 6.271, 7.874], [0.261, 4.159, 11.837], [3.872, 2.173, 11.657], [5.723, 0.973, 8.161], [9.508, 8.352, 9.776], [2.589, 10.038, 10.337], [6.803, 7.678, 8.234], [1.872, 5.429, 5.407], [10.202, 9.527, 8.865], [5.679, 7.827, 7.065], [3.356, 0.794, 12.365], [5.149, 3.364, 6.134], [10.038, 2.383, 5.74], [9.385, 9.998, 7.584], [8.171, 4.303, 7.562], [5.798, 0.552, 6.579], [4.041, 2.092, 10.021], [9.48, 3.697, 8.31], [8.848, 3.365, 5.2], [9.931, 1.756, 12.039], [4.233, 8.568, 6.87], [8.101, 8.693, 10.553], [9.325, 3.13, 9.797], [7.244, 10.468, 6.2], [8.555, 5.945, 5.43], [9.135, 7.288, 6.149], [2.699, 3.239, 12.107], [5.27, 2.326, 8.949], [8.223, 7.359, 7.508], [0.26, 7.228, 6.327], [1.817, 6.752, 6.363], [8.934, 8.699, 5.348], [10.018, 0.23, 11.468], [0.985, 1.353, 24.363], [5.354, 4.847, 20.666], [3.58, 3.103, 23.278], [10.498, 8.336, 20.506], [8.828, 6.603, 23.255], [3.87, 3.094, 21.122], [2.463, 4.852, 22.983], [6.405, 6.542, 20.764], [7.708, 4.854, 22.97], [2.852, 3.139, 19.255], [4.95, 3.107, 24.752], [7.392, 10.097, 24.788], [6.244, 1.352, 24.374], [9.045, 10.09, 21.158], [3.58, 6.605, 23.276], [7.768, 2.955, 19.354], [8.826, 10.103, 23.254], [2.137, 3.101, 24.8], [1.468, 1.743, 19.707], [1.112, 6.664, 20.914], [1.715, 0.213, 17.49], [6.245, 4.853, 24.372], [10.195, 3.103, 24.73], [0.989, 4.85, 24.365], [9.284, 8.904, 18.924], [6.573, 1.318, 19.154], [8.639, 6.905, 14.956], [4.99, 1.359, 22.793], [4.99, 8.353, 22.792], [7.394, 6.603, 24.786], [2.135, 6.603, 24.792], [3.845, 10.045, 20.985], [7.709, 8.352, 22.968], [10.237, 1.356, 22.774], [6.454, 3.11, 20.928], [9.292, 3.165, 21.065], [10.238, 8.357, 22.775], [6.435, 4.426, 18.712], [3.926, 1.389, 19.12], [6.246, 8.35, 24.37], [5.951, 5.451, 17.087], [7.393, 3.104, 24.788], [0.989, 8.354, 24.363], [3.815, 6.62, 21.161], [3.578, 10.106, 23.275], [4.949, 10.106, 24.747], [9.202, 4.542, 18.922], [2.134, 10.104, 24.796], [2.524, 10.298, 19.323], [9.138, 6.682, 21.099], [5.206, 1.29, 20.667], [6.39, 9.968, 20.912], [10.196, 6.604, 24.73], [4.949, 6.605, 24.752], [1.465, 4.554, 19.741], [5.359, 8.166, 20.794], [1.808, 8.356, 19.198], [2.528, 6.447, 19.436], [4.012, 4.907, 19.158], [10.287, 5.093, 20.731], [8.826, 3.104, 23.255], [10.368, 1.242, 20.736], [2.462, 1.355, 22.98], [10.237, 4.851, 22.777], [9.074, 1.323, 19.26], [2.464, 8.357, 22.982], [4.988, 4.858, 22.792], [1.05, 10.074, 20.794], [10.193, 10.109, 24.729], [7.708, 1.352, 22.977], [5.47, 7.445, 16.752], [7.805, 10.207, 19.462], [10.331, 6.608, 18.217], [8.647, 1.572, 16.443], [9.498, 4.987, 16.424], [1.95, 4.658, 15.202], [10.26, 1.559, 16.812], [8.727, 1.826, 14.961], [2.407, 5.98, 17.347], [4.425, 7.602, 18.99], [0.396, 3.054, 14.549], [6.447, 8.856, 18.515], [8.832, 8.511, 16.69], [2.506, 3.437, 17.268], [0.847, 0.427, 16.29], [4.294, 4.804, 16.195], [8.04, 2.714, 17.232], [0.097, 9.682, 15.877], [9.241, 5.652, 17.858], [7.896, 6.365, 17.687], [9.169, 4.604, 14.041], [1.509, 1.109, 15.108], [2.758, 4.759, 16.494], [5.084, 8.462, 17.849], [8.061, 0.228, 16.91], [8.543, 5.417, 15.119], [4.155, 9.594, 17.591], [7.112, 4.989, 15.51]]}, "structure_after_r2SCAN": {"cell_angstrom": [10.5, 10.5, 30.0], "elements": "O O O O O Si Si O O O O O O O Si O O Si O O O Si Si Si Si O O Si O O O Si O Si O O O O O O O Si O O O Si O Si O O Si Si O O Si O Si O O Si Si O O O Si O Si O O Si O Si Hf Hf Hf Hf Hf O O O O Hf O O Hf O Hf Hf Hf O O O O Hf O Hf O O O O O O O O O O O O O O O Hf Hf O Hf O Hf O O O Hf O Hf O O O O Hf O Hf O Hf Hf Hf O O O O O O O O O Hf O P O O O O O O Nd O Nd O P O O O P O O O P P O P O O", "tags": "11101111001111100001111010001011000001101101100001000001001011000110000121212121212221212211122211122221221121121221221211112211111121221221221111111111111111111111111111", "positions_angstrom": [[2.846, 8.575, 12.551], [2.33, 7.485, 10.234], [2.253, 4.591, 9.922], [6.349, 4.383, 5.682], [7.072, 8.953, 9.269], [3.099, 7.239, 11.643], [1.829, 4.53, 11.484], [4.692, 7.198, 11.357], [3.03, 7.819, 6.035], [0.044, 4.913, 8.413], [10.391, 0.286, 9.866], [7.975, 3.491, 11.992], [8.598, 9.932, 11.538], [6.099, 5.1, 11.435], [2.418, 10.027, 11.972], [4.617, 9.996, 6.203], [5.6, 1.878, 5.689], [1.66, 4.864, 8.469], [2.139, 3.711, 7.437], [2.434, 5.861, 12.211], [7.367, 7.521, 11.391], [6.47, 3.536, 11.398], [2.454, 8.805, 9.311], [7.954, 4.515, 5.947], [6.108, 6.591, 10.864], [3.749, 8.804, 8.384], [10.024, 2.492, 7.368], [2.183, 3.877, 5.816], [6.453, 2.919, 9.891], [4.959, 3.397, 7.762], [0.824, 10.289, 12.331], [9.472, 3.268, 11.405], [3.728, 3.622, 5.386], [8.817, 10.15, 6.083], [9.662, 0.844, 5.351], [1.021, 2.878, 5.221], [1.15, 9.013, 8.381], [5.276, 2.737, 12.199], [6.274, 6.513, 9.244], [2.187, 6.271, 7.874], [0.217, 4.332, 11.594], [3.839, 2.201, 11.644], [5.723, 0.973, 8.161], [9.506, 8.353, 9.772], [2.58, 10.024, 10.361], [6.803, 7.678, 8.234], [1.872, 5.429, 5.407], [10.202, 9.527, 8.865], [5.679, 7.827, 7.065], [3.319, 0.828, 12.394], [5.149, 3.364, 6.134], [10.038, 2.383, 5.74], [9.385, 9.998, 7.584], [8.171, 4.303, 7.562], [5.798, 0.552, 6.579], [4.027, 2.072, 10.014], [9.48, 3.697, 8.31], [8.848, 3.365, 5.2], [9.955, 1.803, 11.924], [4.233, 8.568, 6.87], [8.103, 8.704, 10.546], [9.238, 3.156, 9.796], [7.244, 10.468, 6.2], [8.555, 5.945, 5.43], [9.135, 7.288, 6.149], [2.582, 3.191, 12.055], [5.268, 2.328, 8.956], [8.223, 7.359, 7.508], [0.26, 7.228, 6.327], [1.817, 6.752, 6.363], [8.934, 8.699, 5.348], [10.014, 0.272, 11.438], [1.845, 0.005, 24.266], [6.226, 3.491, 20.562], [4.44, 1.755, 23.181], [11.358, 7.009, 20.417], [9.688, 5.255, 23.158], [4.743, 1.774, 21.011], [3.323, 3.504, 22.886], [7.27, 5.19, 20.675], [8.568, 3.506, 22.874], [3.716, 1.8, 19.158], [5.81, 1.759, 24.655], [8.252, 8.749, 24.691], [7.104, 0.004, 24.278], [9.895, 8.752, 21.056], [4.44, 5.257, 23.179], [8.639, 1.6, 19.237], [9.686, 8.755, 23.157], [2.997, 1.753, 24.702], [2.349, 0.416, 19.656], [1.96, 5.335, 20.748], [2.611, -1.014, 17.38], [7.105, 3.505, 24.275], [11.055, 1.755, 24.633], [1.849, 3.502, 24.268], [10.159, 7.538, 18.84], [7.445, -0.026, 19.061], [9.496, 5.567, 14.917], [5.85, 0.011, 22.696], [5.85, 7.005, 22.694], [8.254, 5.255, 24.689], [2.995, 5.255, 24.695], [4.694, 8.717, 20.902], [8.569, 7.004, 22.87], [11.097, 0.008, 22.676], [7.336, 1.764, 20.831], [10.16, 1.815, 20.948], [11.098, 7.009, 22.678], [7.317, 3.056, 18.603], [4.8, 0.052, 19.028], [7.106, 7.002, 24.273], [6.716, 4.084, 17.005], [8.253, 1.756, 24.691], [1.849, 7.006, 24.266], [4.669, 5.261, 21.05], [4.438, 8.758, 23.178], [5.809, 8.758, 24.65], [10.089, 3.228, 18.793], [2.994, 8.756, 24.699], [3.385, 8.97, 19.217], [10.012, 5.322, 20.985], [6.073, -0.059, 20.564], [7.243, 8.591, 20.765], [11.056, 5.256, 24.632], [5.809, 5.257, 24.654], [2.356, 3.23, 19.652], [6.221, 6.804, 20.707], [2.659, 7.027, 19.062], [3.404, 5.121, 19.294], [4.923, 3.586, 18.993], [11.158, 3.744, 20.635], [9.686, 1.756, 23.158], [11.217, -0.1, 20.632], [3.322, 0.007, 22.883], [11.097, 3.503, 22.68], [9.954, -0.042, 19.132], [3.324, 7.009, 22.885], [5.848, 3.51, 22.695], [1.912, 8.735, 20.681], [11.053, 8.761, 24.632], [8.568, 0.004, 22.88], [6.225, 6.048, 16.651], [8.666, 8.848, 19.329], [11.141, 5.311, 17.882], [9.522, 0.209, 16.309], [10.241, 3.551, 16.284], [2.699, 3.237, 15.128], [11.137, 0.282, 16.633], [9.561, 0.479, 14.821], [3.236, 4.605, 17.228], [5.307, 6.295, 18.901], [1.149, 1.699, 14.332], [7.363, 7.512, 18.277], [9.841, 7.155, 16.618], [3.343, 2.065, 17.188], [1.756, -0.843, 16.156], [5.088, 3.418, 16.033], [8.878, 1.319, 17.113], [1.052, 8.367, 15.794], [10.042, 4.304, 17.694], [8.692, 5.003, 17.543], [9.924, 3.286, 13.926], [2.392, -0.162, 14.966], [3.566, 3.367, 16.379], [5.954, 7.127, 17.722], [9.0, -1.16, 16.762], [9.303, 4.081, 15.025], [5.024, 8.256, 17.471], [7.863, 3.679, 15.379]]}, "notes_on_the_results": {"known_limit": "Where our DFT code holds a lanthanide's 4f shell in the core, it uses pslibrary's PAW files with an added f projector. That projector was set by agreement with VASP, so a repeat in VASP isn't wholly independent. "}, "run_times": ["melt and quench of 2 cells with the learned potential PET-MAD, 64 runs (170 atoms): 2,519 to 5,143 s each on 4 vCPUs (AMD EPYC, Intel Xeon).", "r²SCAN relaxation in our DFT code, 127 runs (170 atoms): 147 to 1,183 s each on 16 vCPUs (AMD EPYC, Intel Xeon).", "HSE06 single point in our DFT code, 4 runs (170 atoms): 701 to 963 s each on 16 vCPUs (Intel Xeon).", "r²SCAN relaxation in our DFT code (170 atoms): 905 s on 16 vCPUs (Intel Xeon)."]}